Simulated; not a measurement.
{"formula": "PtS", "space_group": "P4_2/m", "property": "point defect", "of": {"defect": "Cl on S's site"}, "method": {"name": "HSE06 supercell at one k-point, with the atoms held where r²SCAN left them after a search in PBEsol, and corrected for its size", "program": "VASP 6.6.1, with our DFT code for the band gap and the permittivities, and pydefect 0.10.1 for the correction", "known_error": "Twenty donors' levels were 0.13 eV from measured ones on average, but the eight deeper than 0.1 eV were 0.3 off and the worst 1.2."}, "notes": ["Charges from +1 to −1 were calculated, in a supercell of 64 atoms whose images lie 11.3 Å apart. There, at one mean-value k-point, away from Γ, VASP relaxed eight defect structures with PBEsol, and then, with r²SCAN, the best at each charge that the defect held. A relaxation stops, often at its first step in the second functional, once it is predicted to gain under 4 meV more in the first or 8 meV in the second, and that gain is counted. One that runs out of steps may have up to 50 meV left. The size correction (after Kumagai and Oba) uses a static permittivity of 15.3 to 15.9 by axis, from our DFT code's perturbation theory with r²SCAN. That functional gives this crystal a direct gap of only 0.54 eV, so the permittivity is a rough one, from a coarse k-mesh that avoids the points of high symmetry.", "Only the nearest neighbours are listed, so longer bonds may be left out.", "The remaining notes are on the crystal's structure and ground state.", "A real form can lie above another if it is made at high pressure or temperature. DFT can also misrank two forms, as r²SCAN puts rutile above anatase, and hcp Co above bcc."], "caution": "Some of these results are doubtful; see the notes after them.", "structure": {"cell": {"a": 6.45, "c": 6.616}, "sites": [["Pt", "2c", 0, 0.5, 0], ["Pt", "2e", 0, 0, 0.25], ["Pt", "4j", 0.4709, 0.2556, 0], ["S", "8k", 0.1937, 0.3072, 0.2269]], "relaxed_in": "r²SCAN", "starting_structure": "a calculated one from the Materials Project"}, "values": {"host_band_gap_eV": 1.25, "stable_charges": [1, 0], "transition_levels": [{"charges": "+1/0", "above_valence_band_eV": null, "below_conduction_band_eV": null}]}, "ground_state": {"method": "r²SCAN", "program": "our DFT code", "energy_above_hull_meV_per_atom": 36, "magnetic_order": "none"}, "notes_on_the_results": {"notes": ["VASP then ran HSE06 on two of the defect's structures and on the perfect cell, with the atoms held. Those are the states that were stable in r²SCAN or might become so, and the hybrid hasn't tested any other charge. The valence-band top is the perfect cell's highest level, moved by r²SCAN's step from its k-point to the true top, and the gap of 1.3 eV is HSE06's by our DFT code. These values leave out spin–orbit coupling, which narrows the ground state's gap by 0.07 eV.", "A carrier is widely spread in the hybrid. In so small a cell its exchange with itself and the size correction then make its level too deep, so that isn't settled.", "As the Fermi level rises through the gap, the defect's charge goes from +1 to 0. (+1/0) isn't settled, and came out 1.20 eV above the valence-band top and 0.06 eV below the conduction-band bottom. No negative state was found to be stable in the gap.", "Counting from the valence-band top, the study from r²SCAN's energies, in the same gap, has (+1/0) shallow, about 0.039 eV from the conduction-band bottom by a hydrogen-like model.", "At a charge of +1, it has 4 Pt at 2.40 to 2.46 Å, where S had 4 Pt at 2.32 to 2.36 Å. At a charge of 0, with one unpaired electron and 43% of the atoms' spin on four Pt, it has 4 Pt at 2.40 to 2.46 Å, where S had 4 Pt at 2.32 to 2.36 Å.", "At a charge of 0 a carrier has a wide orbital, which in so small a cell gains up to 0.12 eV too much by exchange with itself, so it may be bound that much less.", "At a charge of −1 the extra electrons spread widely from each of the search's usual starting structures that settled in PBEsol, whose conduction band lies too low. So four distorted starting structures were relaxed again at a k-point where that band lies 0.26 eV higher. None gave a settled structure with those electrons localised in the gap. A DX centre isn't ruled out.", "The remaining notes are on the crystal's structure and ground state.", "The crystal lies 36 meV per atom above another structure of this formula, a measured one (COD 1011334) in space group P4_2/mmc.", "In r²SCAN, a gap as narrow as this crystal's is often half the real one, or less."]}, "run_times": {"this_property": ["Our DFT code, r²SCAN single point (16 atoms, 36 k-points): 6 s on 4 vCPUs (AMD EPYC).", "Our DFT code, HSE06 single point with band energies (16 atoms, 54 k-points, bands at 5 k-points): 1.7 min on 16 vCPUs (AMD EPYC).", "Our DFT code, r²SCAN single point with band energies (16 atoms, 5×5×5 k-mesh, bands at 4 k-points): 14 s on 4 vCPUs (AMD EPYC).", "Our DFT code, r²SCAN DFPT permittivity and Born charges with their ground state (16 atoms, 32 k-points): 2.5 min on 16 vCPUs (AMD EPYC).", "Our DFT code, r²SCAN DFPT Γ-point phonons with their ground state (16 atoms, 32 k-points): 10 min on 16 vCPUs (AMD EPYC).", "pydefect, finite-size charge corrections, 8 runs: 1 to 3 s each on 4 vCPUs, summing to 15 s.", "Its runs, timed or not, include those on the perfect crystal, and the semilocal search for the defect's structures."]}}